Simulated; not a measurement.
{"what": "The least recoil energy that knocks H₂O off a surface, as in sputtering and in the ion step of plasma atomic layer etching", "surface": "α-quartz SiO₂(0001) with 9.7 geminal silanols per nm², then modified (added HF: 1 in the cell, or 0.7 per nm²)", "kick": "It's given to the group H₂O, led by its O, along the outward normal. All its atoms get the same velocity, whereas a real collision usually hits one. Of a recoil of the O alone, only 89% would be the motion of the group as a whole, so its threshold could be quite different.", "series": "Other records change the material, its ending, the modifier, its coverage, the kicked atoms or the angle.", "method": "Born–Oppenheimer molecular dynamics in plane-wave PAW DFT, with r²SCAN in VASP, a cutoff of 400 eV and no dipole correction. It has Γ alone, Gaussian smearing of 0.08 eV, whose free energy it follows, and the PAW files F, H, O and Si.", "search": "The kicked atoms are given one common velocity, and the rest start still, at 0 K. Velocity Verlet moves them on VASP's forces, with no thermostat and a time step that keeps each move under about 0.1 Å. As bonds stretch, the electrons are solved again from spin-polarised starts, and a lower state is taken. A trial near the threshold then goes back to about where that state became the lower. The energy that it still gains is added to the outward motion of the kicked atoms and their ligands. A trial ends once the leading atom has turned back, or has come clear, with whatever it carries, by 2.5 Å more than the covalent radii's sum and at least 4 Å, or by 0.8 Å less once it's over the whole slab and pulled by under 0.2 eV/Å. One that does neither in 1.6 ps or 700 steps, or that nears the slab's next image, counts as not leaving. One that is clear counts as leaving if it has energy to spare. That is its kinetic energy along the normal, less the binding that remains and the numerical drift of the total energy, of which a hot molecule, or one with atoms that weren't kicked, is charged only its rise's share. The binding comes from the slab and the fragment calculated apart, each neutral and as it stands. Kicks are tried until one that takes it off and one that doesn't lie within 6%. That assumes that a stronger kick never does less, which can fail where the atom runs into others or can take them with it. Where that seemed likely, a weaker kick was tried too.", "limits": "This is one site and one direction, and counts only the first flight. What leaves is taken to be neutral, and the electrons stay in their lowest state that was found. Their total spin is free to change, which a real flight may be too quick for, and would then cost more. There are no vibrations, which would spread the threshold, and no spin–orbit coupling, which would lower it for a heavy open-shell atom. It isn't the ion energy at which sputtering begins, since an ion passes on only part of its energy, and that has to be turned outwards.", "check_against_measurements": "Three thresholds in r²SCAN were checked against electron-beam damage. A threshold's largest part is the energy to free an atom, which was checked by 24 elements' cohesive energies, without zero-point or spin–orbit terms. In r²SCAN those are a mean of 0.36 eV (6%) off, and the differences between elements 0.51 eV (25%), of which 94% have the right sign. The three thresholds meet the marks that were set beforehand, and those differences miss theirs, of 20%. Neither check has a surface of this sort, so it's unchecked.", "slab": "FH₂₉O₈₄Si₃₅, over 144 Å². The slab was cut from the bulk crystal, with five planes of Si. Its lowest layers are held at the bulk's places, and their cut bonds are capped with OH. Its top was annealed with the learned potential PET-MAD-S 1.6, and r²SCAN+rVV10 then chose among several forms. The modified layer is the lowest, in r²SCAN+rVV10 in our DFT code, of those that learned potentials proposed after 3,662 trial structures. A plasma leaves a layer that is less ordered, and often thicker. Its lattice is r²SCAN+rVV10's, from our DFT code. Its free atoms were relaxed in r²SCAN in VASP, to a largest force of 0.04 eV/Å.", "threshold_in_r²SCAN": {"eV": 0.785, "between_eV": [0.7482, 0.7894], "found": "where the spare energy vanishes, by interpolation", "the_O_leaves_just_above_it_as": "H₂O", "ratio_to_the_frozen_removal_energy": 1.01}, "the_kicked_atoms": {"about": "In r²SCAN, before the kick. Bonds are judged by distance, up to 1.25 times the covalent radii's sum, but none is counted between a compound's cations, and only one for an H on a non-metal. Bader's charges scatter by about 0.1 e between like atoms.", "kicked_mass_Da": 18.0, "depth_of_the_O_under_the_highest_atom_Å": 0.68, "bonds_to_the_rest_Å": "none", "bonds_within_the_group_Å": {"O–H": [0.96, 0.97]}, "nearest_contact": "O–H, at 1.71 Å. With no bond by that rule, it may still be held by its charge or by hydrogen bonds.", "Bader_charges_e": {"the_kicked_O": -1.3, "the_whole_group": 0.02}, "the_slab's_gap_on_these_k_points_eV": 6.43}, "frozen_removal_energy": {"about": "The energy to take the kicked atoms far away with every atom frozen, theirs and the slab's, as single points on the r²SCAN structure. The slab and the free atoms are each neutral, and each the lowest that a few starting spins led to. The other methods start from r²SCAN's electronic states, and only rVV10 has long-range dispersion. Nothing relaxes, so it's more than a desorption energy.", "eV": {"r²SCAN": 0.78, "r²SCAN+rVV10": 0.87, "PBEsol": 0.78, "RPBE": 0.45, "HSE06": 0.68}, "the_methods": "agree that it costs energy", "spread_eV": 0.42, "spread_%_of_r²SCAN's": 53.7, "moments_in_r²SCAN_μB": {"free H₂O": 0, "the slab that is left": 0.0}}, "trials_in_r²SCAN": [{"kick_eV": 0.7482, "outcome": "H₂O comes clear, but would fall back", "after_fs": 121, "steps_calculated": 81, "highest_rise_of_the_group's_centre_Å": 2.39, "binding_that_remains_eV": 0.12, "spare_eV": -0.04, "drift_of_the_total_energy_%_of_the_kick": 9.1}, {"kick_eV": 0.7894, "outcome": "H₂O leaves", "after_fs": 112, "steps_calculated": 75, "highest_rise_of_the_group's_centre_Å": 2.38, "binding_that_remains_eV": 0.13, "spare_eV": 0.0, "drift_of_the_total_energy_%_of_the_kick": 9.1}, {"kick_eV": 0.8328, "outcome": "H₂O leaves", "after_fs": 105, "steps_calculated": 70, "highest_rise_of_the_group's_centre_Å": 2.35, "binding_that_remains_eV": 0.13, "spare_eV": 0.05, "drift_of_the_total_energy_%_of_the_kick": 8.5}, {"kick_eV": 1.388, "outcome": "H₂O leaves", "after_fs": 67, "steps_calculated": 45, "highest_rise_of_the_group's_centre_Å": 2.28, "kinetic_energy_along_the_normal_eV": 0.82, "binding_that_remains_eV": 0.14, "spare_eV": 0.62, "drift_of_the_total_energy_%_of_the_kick": 5.0}], "the_slowest_flight_that_left": {"about": "In r²SCAN, after the kick of 0.7894 eV. The rise, the kinetic energy and the pull are along the normal, for the centre of mass of the kicked atoms with any ligands that hung on them, less any that have broken away. Their moment is that within the PAW spheres, which hold only part of it.", "columns": ["fs", "rise_Å", "kinetic_energy_eV", "the_cell's_potential_energy_eV", "pull_back_eV_per_Å", "moment_μB"], "rows": [[17.8, 0.51, 0.69, 0.1, 0.3, 0.0], [37.3, 1.0, 0.52, 0.28, 0.33, 0.0], [61.3, 1.52, 0.36, 0.45, 0.27, 0.0], [88.3, 2.01, 0.55, 0.0]], "hardest_pull_eV_per_Å": 0.38, "at_a_rise_of_Å": 0.74, "as_H₂O_comes_clear": {"angle_from_the_normal_deg": 16, "kinetic_energy_of_its_sideways_motion_eV": 0.02, "kinetic_energy_of_its_rotation_and_vibration_eV": 0.0, "kinetic_energy_of_the_slab_eV": 0.03, "largest_move_of_an_atom_of_the_slab_Å": 0.35}}, "tests_of_the_method": {"The frozen removal energy in r²SCAN on a shifted 2×2 mesh": {"eV": 0.78, "difference_eV": 0.0, "difference_%": 0.1}}, "structure": {"about": "In Å, with atoms counted from 0.", "cell": [[12.878, 0.0, 0.0], [-6.439, 11.153, 0.0], [0.0, 0.0, 25.4]], "symbols": ["Si", "Si", "Si", "Si", "Si", "Si", "Si", "O", "O", "O", "O", "O", "O", "O", "O", "O", "O", "O", "O", "O", "O", "Si", "Si", "Si", "Si", "Si", "Si", "Si", "O", "O", "O", "O", "O", "O", "O", "O", "O", "O", "O", "O", "O", "O", "H", "H", "H", "H", "H", "H", "H", "H", "H", "H", "H", "H", "H", "H", "O", "O", "O", "O", "O", "O", "O", "O", "O", "O", "O", "O", "O", "O", "Si", "Si", "Si", "Si", "Si", "Si", "Si", "O", "O", "O", "O", "O", "O", "O", "O", "O", "O", "O", "O", "O", "O", "Si", "Si", "Si", "Si", "Si", "Si", "Si", "O", "O", "O", "O", "O", "O", "O", "O", "O", "O", "O", "O", "O", "O", "Si", "Si", "Si", "Si", "Si", "Si", "Si", "O", "O", "O", "O", "O", "O", "O", "H", "H", "H", "O", "O", "O", "O", "O", "O", "O", "H", "H", "H", "H", "F", "H", "H", "H", "H", "H", "H", "H", "H"], "positions": [[-0.493, 2.562, 3.098], [-1.413, 7.342, 3.098], [4.106, 0.968, 3.098], [3.186, 5.748, 3.098], [2.267, 10.528, 3.098], [7.786, 4.155, 3.098], [6.866, 8.935, 3.098], [0.478, 3.7, 3.697], [-0.442, 8.48, 3.697], [5.077, 2.107, 3.697], [4.157, 6.887, 3.697], [9.677, 0.514, 3.697], [8.757, 5.293, 3.697], [-5.042, 10.073, 3.697], [-2.709, 11.097, 4.291], [2.81, 4.724, 4.291], [1.891, 9.504, 4.291], [7.41, 3.131, 4.291], [6.49, 7.911, 4.291], [-0.869, 1.538, 4.291], [-1.789, 6.317, 4.291], [-3.974, 10.299, 4.89], [1.545, 3.926, 4.89], [0.625, 8.706, 4.89], [6.144, 2.333, 4.89], [5.224, 7.113, 4.89], [10.744, 0.739, 4.89], [-3.054, 5.519, 4.89], [0.299, 1.628, 2.0], [-0.621, 6.408, 2.0], [4.898, 0.035, 2.0], [3.978, 4.815, 2.0], [3.058, 9.595, 2.0], [8.578, 3.222, 2.0], [7.658, 8.001, 2.0], [-1.658, 3.46, 2.441], [-2.578, 8.24, 2.441], [2.942, 1.867, 2.441], [2.022, 6.647, 2.441], [7.541, 0.274, 2.441], [6.621, 5.054, 2.441], [5.701, 9.833, 2.441], [0.004, 0.703, 2.009], [-0.916, 5.483, 2.009], [-1.836, 10.263, 2.009], [3.683, 3.89, 2.009], [2.764, 8.669, 2.009], [8.283, 2.296, 2.009], [7.363, 7.076, 2.009], [10.314, 3.192, 2.192], [-3.484, 7.972, 2.192], [2.035, 1.599, 2.192], [1.115, 6.379, 2.192], [6.634, 0.006, 2.192], [5.714, 4.786, 2.192], [4.794, 9.565, 2.192], [2.001, 2.515, 5.517], [1.099, 7.302, 5.519], [6.61, 0.917, 5.495], [5.688, 5.7, 5.507], [4.779, 10.485, 5.513], [10.293, 4.113, 5.521], [-3.501, 8.891, 5.507], [-4.648, 11.144, 6.093], [0.876, 4.774, 6.092], [-0.077, 9.543, 6.077], [5.473, 3.179, 6.095], [4.56, 7.963, 6.096], [10.066, 1.585, 6.087], [9.148, 6.372, 6.09], [1.751, 1.472, 6.727], [0.85, 6.255, 6.728], [-0.115, 11.026, 6.696], [5.447, 4.664, 6.725], [4.532, 9.447, 6.728], [10.037, 3.064, 6.724], [-3.749, 7.855, 6.725], [0.311, 1.655, 7.437], [-0.588, 6.446, 7.436], [4.879, 0.089, 7.377], [4.022, 4.873, 7.452], [3.088, 9.656, 7.424], [8.598, 3.258, 7.425], [7.705, 8.084, 7.448], [2.896, 1.703, 7.846], [2.005, 6.473, 7.838], [7.459, 0.072, 7.823], [6.61, 4.889, 7.826], [5.68, 9.671, 7.846], [-1.693, 3.27, 7.847], [-2.589, 8.07, 7.83], [-0.422, 2.572, 8.547], [-1.313, 7.387, 8.533], [4.186, 1.008, 8.512], [3.275, 5.791, 8.556], [2.318, 10.574, 8.506], [7.879, 4.194, 8.531], [6.962, 8.998, 8.56], [0.627, 3.649, 9.113], [-0.254, 8.477, 9.062], [5.261, 2.086, 9.041], [4.309, 6.886, 9.13], [9.749, 0.596, 8.998], [8.953, 5.269, 9.064], [-4.889, 10.097, 9.138], [3.752, 0.165, 9.815], [2.787, 4.939, 9.837], [1.893, 9.751, 9.829], [7.403, 3.36, 9.83], [6.483, 8.139, 9.838], [-0.926, 1.718, 9.836], [-1.784, 6.562, 9.84], [-3.91, 10.433, 10.393], [1.557, 4.045, 10.381], [0.654, 8.852, 10.353], [6.161, 2.459, 10.335], [5.298, 7.186, 10.382], [10.617, 0.957, 10.301], [-3.024, 5.663, 10.351], [1.738, 0.198, 11.481], [0.641, 4.968, 11.377], [-0.273, 9.776, 11.341], [5.239, 3.366, 11.338], [4.464, 7.917, 11.571], [9.746, 1.866, 11.328], [8.91, 6.56, 11.341], [1.071, -0.289, 12.026], [4.278, 3.186, 11.353], [3.498, 7.976, 11.481], [2.313, 2.82, 11.117], [1.376, 7.617, 11.1], [6.907, 1.231, 11.083], [6.133, 5.922, 10.973], [6.484, 9.722, 12.79], [-2.279, 4.435, 11.103], [-3.171, 9.156, 11.064], [5.714, 5.073, 11.233], [5.685, 9.357, 12.37], [6.747, 9.095, 13.472], [-1.228, 9.568, 11.354], [11.071, -0.373, 11.034], [8.789, 1.656, 11.377], [1.946, 1.934, 11.339], [-3.58, 8.28, 11.235], [7.95, 6.357, 11.299], [6.523, 0.343, 11.263], [0.988, 6.736, 11.284], [-2.705, 3.577, 11.308], [-0.318, 4.781, 11.382]], "held_atoms": [0, 1, 2, 3, 4, 5, 6, 7, 8, 9, 10, 11, 12, 13, 14, 15, 16, 17, 18, 19, 20, 21, 22, 23, 24, 25, 26, 27, 28, 29, 30, 31, 32, 33, 34, 35, 36, 37, 38, 39, 40, 41, 42, 43, 44, 45, 46, 47, 48, 49, 50, 51, 52, 53, 54, 55], "kicked_atoms": [133, 137, 138], "direction_of_the_kick": [0, 0, 1], "moves_of_over_0.2_Å_by_the_end_of_the_trial_at_0.7894_eV": {"H 126": [0.23, 0.04, 0.27], "O 133": [0.16, 0.23, 2.37], "H 137": [0.05, 0.28, 2.67], "H 138": [0.31, 0.19, 2.26]}}, "run_times": ["r²SCAN relaxation in VASP (149 atoms): 1,128 s on 32 vCPUs (AMD EPYC).", "single point in VASP (r²SCAN), 8 runs (146 to 149 atoms): 74 to 267 s each on 32 vCPUs (AMD EPYC, Intel Xeon).", "single points of a free atom or molecule in VASP, in several spin states (r²SCAN), 5 runs (3 atoms): 29 to 39 s each on 16 vCPUs (AMD EPYC, Intel Xeon).", "a leg of a r²SCAN trajectory in VASP, 4 runs (149 atoms): 1,557 to 3,182 s each on 32 vCPUs (AMD EPYC, Intel Xeon).", "single points in VASP (r²SCAN, r²SCAN+rVV10, PBEsol, RPBE), 2 runs (146 to 149 atoms): 161 to 205 s each on 32 vCPUs (AMD EPYC).", "single points of a free atom or molecule in VASP, in several spin states (r²SCAN, r²SCAN+rVV10, PBEsol, RPBE) (3 atoms): 60 s on 16 vCPUs (AMD EPYC).", "r²SCAN single point in VASP, with Bader's charges by critic2 (149 atoms): 124 s on 32 vCPUs (AMD EPYC).", "single points in VASP (r²SCAN, HSE06), 2 runs (146 to 149 atoms): 502 to 759 s each on 32 vCPUs (Intel Xeon).", "single points of a free atom or molecule in VASP, in several spin states (r²SCAN, HSE06) (3 atoms): 47 s on 16 vCPUs (Intel Xeon)."]}